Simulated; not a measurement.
{"formula": "KNaAg2Se2", "space_group": "P-3m1", "property": "orbital make-up of the electronic states", "method": {"name": "r²SCAN+rVV10, with Löwdin's projections of the states", "program": "our DFT code", "known_error": "In our tests on 61 crystals, our DFT code and VASP agreed within 0.05 eV on a centre and 1 point on a share nine times in ten, but another choice of orbitals often changes a share by 10 to 60% of itself, and typically moves a centre by 0.1 eV, or by 0.3 for an early metal's d and 0.7 for a metal's p."}, "notes": ["Our DFT code projects the states on free atoms' orbitals, made orthogonal by Löwdin's method, and our own script averages over energy, so counts and shares are approximate.", "A shell's centre is the mean energy of the middle 80% of its filled states, over all its element's atoms, and its marks are the means around their 10% and 90% points. Its count includes its share of the bonds, so a formally empty shell has one too.", "Energies are from the valence-band top, and states are counted down to −12 eV, or −17 for K 3p and Se 4p. A shell may have gaps between its marks, so its centre is a mean and needn't be a level. Weight in a distant band can pull a mark far out, and the centre too.", "The shares of the highest filled and the lowest empty state are means over any states that are degenerate with them. Those within 0.3 eV can differ, since a flatter band nearby can outweigh that state.", "These states are calculated without spin–orbit coupling, which would split Se 4p.", "The remaining notes are on the crystal's structure and ground state.", "r²SCAN+rVV10 puts Cu's and Ag's filled d levels too high, so such a compound's gap is typically 0.6 to 1.1 eV too narrow, and can close."], "caution": "Some of these results are doubtful; see the notes after them.", "structure": {"cell": {"a": 4.524, "c": 8.032}, "sites": [["K", "1a", 0, 0, 0], ["Na", "1b", 0, 0, 0.5], ["Ag", "2d", "1/3", "2/3", 0.2993], ["Se", "2d", "1/3", "2/3", 0.727]], "relaxed_in": "r²SCAN+rVV10", "starting_structure": "a calculated one from the Alexandria database"}, "values": {"filled_shells": {"K 3p": {"electrons_per_atom": 6.0, "centre_eV": -14.11, "lower_mark_eV": -14.2, "upper_mark_eV": -13.9}, "Ag 4d": {"electrons_per_atom": 9.8, "centre_eV": -4.09, "lower_mark_eV": -5.0, "upper_mark_eV": -2.5}, "Se 4p": {"electrons_per_atom": 5.1, "centre_eV": -2.6, "lower_mark_eV": -5.0, "upper_mark_eV": -0.9}}, "shares_within_0.3_eV_of_the_valence_band_top_percent": {"Se 4p": 70, "Ag 4d": 26, "the rest": 4}, "shares_within_0.3_eV_of_the_conduction_band_bottom_percent": {"Se 4p": 11, "Ag 4d": 3, "the rest": 86}, "shares_of_the_highest_filled_state_percent": {"Se 4p": 72, "Ag 4d": 26, "the rest": 2}, "shares_of_the_lowest_empty_state_percent": {"Ag 4d": 2, "Se 4p": 2, "the rest": 96}}, "ground_state": {"method": "r²SCAN+rVV10", "program": "our DFT code", "energy_above_hull_meV_per_atom": 23, "magnetic_order": "none"}, "notes_on_the_results": {"notes": ["The highest energy at which K 3p holds most of the states is −14.03 eV, and the next band begins 0.80 eV above that.", "At the conduction-band bottom the band is so light that few k-points lie near it, so the shares within 0.3 eV of it may be off by 10 points.", "The rest of the states lies in shells that aren't named, such as most elements' outer s, or in no orbital, as between the atoms. At the conduction-band bottom it is so large that the named shells are a poor description. Most metals' empty p shells aren't projected on, so their neighbours' counts and shares take in part of that weight."]}, "run_times": {"this_property": ["Our DFT code, r²SCAN+rVV10 single point with density of states (6 atoms, 256 k-points, 1,372-point k-mesh for the density of states): 11 s on 16 vCPUs (Intel Xeon)."]}}